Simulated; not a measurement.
{"material": "amorphous Si₀.₆B₀.₄O₀.₇₂N₀.₇₂ on GaN", "family": "amorphous insulators on GaN and silicon carbide", "design": {"channel": "GaN", "host": "Si", "guest": "B", "share": 0.4, "nitrogen": 0.5}, "what": "one periodic stack of amorphous Si₀.₆B₀.₄O₀.₇₂N₀.₇₂ and GaN(0001), with two interfaces", "formula": "Ga120B23H18N165O44Si34", "method": "Quenched from the melt with the learned potential PET-MAD, and partly relaxed in r²SCAN with the channel's inner planes held. The barriers use this stack's line-up, HSE06 edges for the channel, and dielectric-dependent PBE0 edges for the vibrating glass. The channel is two mirrored halves, whose backs are capped with hydrogen and face each other across a gap.", "check_against_measurements": {"summary": "Barriers for holes were compared with 18 photoemission values from three groups, mostly of simple oxides on GaN. A change of insulator within one group's values was 0.63 eV off, against 1.03 eV for predicting no change, but among the metal oxides alone it was hardly better than predicting no change. Barriers for electrons failed the same check (1.6 eV off, no better than no change), and oxynitrides, the interface's own dipole and the other properties are unchecked.", "properties": {"barrier for holes": {"bar": "missed, with an error in a change of 0.63 eV, where 0.5 was allowed and predicting no change gives 1.03", "least_change_taken_as_resolved": "0.65 eV"}}, "failed": {"barrier for electrons": "an error in a change of 1.63 eV, against a bar of 0.50 and 1.60 for predicting no change"}}, "known_limit": "Against 12 measured cases on GaN and SiC, ten of this method's conduction edges were within about 0.8 eV, as often high as low. MgO's was about 3 eV too low, and that of an oxide of Al and Ti 1.5 eV too high. So a change in the barrier for electrons between insulators was no better than predicting none.", "caveats": ["By our own rule, a cell is partly crystallised if its cations' strongest Bragg peak is over half a perfect crystal's. Glassy ones have 0.15 to 0.4 of it, and some lie between.", "The hybrid's gaps of these glasses can miss those of real films by about 2 eV either way. Silica's is 9.9 eV against a measured 8.9 (Afanas'ev and Stesmans, 2000), and MgO's barriers on GaN are 2.3 eV for holes and 0.1 for electrons, against a measured 1.2 and 2.8 (Supardan and colleagues, 2019)."], "against_photoemission": "This very pair wasn't compared. In the check's SiO₂ on GaN, the barrier for holes is within 0.1 eV of the median of 2 series of measurements (whose values span 1.2 eV). In the check's Si₃N₄ on GaN, the barrier for holes is 0.53 eV above one group's measured value. Nitrogen moves the valence edge, and this design may miss by another amount.", "quench_ps": 13.8, "partly_crystallised": false, "strongest_bragg_peak_of_the_cations": 0.194, "barriers_ev": {"electrons": null, "holes": null}, "r2scan_gap_at_one_k_point_ev": 0.087, "largest_force_left_ev_angstrom": 0.053, "structure_from_learned_potential": {"lattice_angstrom": [[9.567, 5.524, 0.0], [-9.567, 5.524, 0.0], [0.0, 0.0, 47.752]], "sites_fractional": [["Ga", 0.9833, 0.4837, 0.589], ["Ga", 0.1637, 0.8289, 0.5879], ["Ga", 0.0062, 0.9991, 0.5888], ["Ga", 0.1722, 0.3335, 0.588], ["Ga", 0.3394, 0.6765, 0.5935], ["Ga", 0.3331, 0.1674, 0.5809], ["Ga", 0.5121, 0.5042, 0.5879], ["Ga", 0.6665, 0.8322, 0.589], ["Ga", 0.5101, 0.0256, 0.5878], ["Ga", 0.6591, 0.3276, 0.5836], ["Ga", 0.8297, 0.6675, 0.58], ["Ga", 0.8413, 0.1743, 0.5833], ["N", 0.1607, 0.6569, 0.5776], ["N", 0.3327, 0.9983, 0.5745], ["N", 0.1659, 0.1651, 0.5731], ["N", 0.3413, 0.5068, 0.5779], ["N", 0.5035, 0.8464, 0.577], ["N", 0.4951, 0.3331, 0.5707], ["N", 0.6666, 0.6703, 0.5716], ["N", 0.8376, 0.0015, 0.5768], ["N", 0.6776, 0.1689, 0.5706], ["N", 0.8286, 0.4987, 0.5738], ["N", 0.9998, 0.8316, 0.5728], ["N", 0.009, 0.3366, 0.5735], ["Ga", 0.1666, 0.6646, 0.5348], ["Ga", 0.3335, 0.9985, 0.5325], ["Ga", 0.1654, 0.1666, 0.5322], ["Ga", 0.335, 0.502, 0.5348], ["Ga", 0.5, 0.8347, 0.5347], ["Ga", 0.4996, 0.3345, 0.531], ["Ga", 0.665, 0.6667, 0.5315], ["Ga", 0.8334, 0.9989, 0.5336], ["Ga", 0.6671, 0.1656, 0.5309], ["Ga", 0.8339, 0.4993, 0.532], ["Ga", 0.0015, 0.8346, 0.5321], ["Ga", 0.002, 0.3347, 0.5324], ["N", 0.0, 0.5, 0.5198], ["N", 0.1667, 0.8333, 0.5198], ["N", 0.0, 0.0, 0.5198], ["N", 0.1667, 0.3333, 0.5198], ["N", 0.3333, 0.6667, 0.5198], ["N", 0.3333, 0.1667, 0.5198], ["N", 0.5, 0.5, 0.5198], ["N", 0.6667, 0.8333, 0.5198], ["N", 0.5, 0.0, 0.5198], ["N", 0.6667, 0.3333, 0.5198], ["N", 0.8333, 0.6667, 0.5198], ["N", 0.8333, 0.1667, 0.5198], ["Ga", 0.0, 0.5, 0.4788], ["Ga", 0.1667, 0.8333, 0.4788], ["Ga", 0.0, 0.0, 0.4788], ["Ga", 0.1667, 0.3333, 0.4788], ["Ga", 0.3333, 0.6667, 0.4788], ["Ga", 0.3333, 0.1667, 0.4788], ["Ga", 0.5, 0.5, 0.4788], ["Ga", 0.6667, 0.8333, 0.4788], ["Ga", 0.5, 0.0, 0.4788], ["Ga", 0.6667, 0.3333, 0.4788], ["Ga", 0.8333, 0.6667, 0.4788], ["Ga", 0.8333, 0.1667, 0.4788], ["N", 0.1667, 0.6667, 0.4654], ["N", 0.3333, 1.0, 0.4654], ["N", 0.1667, 0.1667, 0.4654], ["N", 0.3333, 0.5, 0.4654], ["N", 0.5, 0.8333, 0.4654], ["N", 0.5, 0.3333, 0.4654], ["N", 0.6667, 0.6667, 0.4654], ["N", 0.8333, 1.0, 0.4654], ["N", 0.6667, 0.1667, 0.4654], ["N", 0.8333, 0.5, 0.4654], ["N", 0.0, 0.8333, 0.4654], ["N", 1.0, 0.3333, 0.4654], ["Ga", 0.1667, 0.6667, 0.4244], ["Ga", 0.3333, 1.0, 0.4244], ["Ga", 0.1667, 0.1667, 0.4244], ["Ga", 0.3333, 0.5, 0.4244], ["Ga", 0.5, 0.8333, 0.4244], ["Ga", 0.5, 0.3333, 0.4244], ["Ga", 0.6667, 0.6667, 0.4244], ["Ga", 0.8333, 1.0, 0.4244], ["Ga", 0.6667, 0.1667, 0.4244], ["Ga", 0.8333, 0.5, 0.4244], ["Ga", 0.0, 0.8333, 0.4244], ["Ga", 1.0, 0.3333, 0.4244], ["N", 0.0, 0.5, 0.411], ["N", 0.1667, 0.8333, 0.411], ["N", 0.0, 0.0, 0.411], ["N", 0.1667, 0.3333, 0.411], ["N", 0.3333, 0.6667, 0.411], ["N", 0.3333, 0.1667, 0.411], ["N", 0.5, 0.5, 0.411], ["N", 0.6667, 0.8333, 0.411], ["N", 0.5, 0.0, 0.411], ["N", 0.6667, 0.3333, 0.411], ["N", 0.8333, 0.6667, 0.411], ["N", 0.8333, 0.1667, 0.411], ["Ga", 0.0, 0.5, 0.37], ["Ga", 0.1667, 0.8333, 0.37], ["Ga", 0.0, 0.0, 0.37], ["Ga", 0.1667, 0.3333, 0.37], ["Ga", 0.3333, 0.6667, 0.37], ["Ga", 0.3333, 0.1667, 0.37], ["Ga", 0.5, 0.5, 0.37], ["Ga", 0.6667, 0.8333, 0.37], ["Ga", 0.5, 0.0, 0.37], ["Ga", 0.6667, 0.3333, 0.37], ["Ga", 0.8333, 0.6667, 0.37], ["Ga", 0.8333, 0.1667, 0.37], ["N", 0.1667, 0.6667, 0.3566], ["N", 0.3333, 1.0, 0.3566], ["N", 0.1667, 0.1667, 0.3566], ["N", 0.3333, 0.5, 0.3566], ["N", 0.5, 0.8333, 0.3566], ["N", 0.5, 0.3333, 0.3566], ["N", 0.6667, 0.6667, 0.3566], ["N", 0.8333, 1.0, 0.3566], ["N", 0.6667, 0.1667, 0.3566], ["N", 0.8333, 0.5, 0.3566], ["N", 0.0, 0.8333, 0.3566], ["N", 1.0, 0.3333, 0.3566], ["H", 0.3333, 1.0, 0.3353], ["H", 0.1667, 0.1667, 0.3353], ["H", 0.3333, 0.5, 0.3353], ["H", 0.5, 0.8333, 0.3353], ["H", 0.6667, 0.6667, 0.3353], ["H", 0.6667, 0.1667, 0.3353], ["H", 0.8333, 0.5, 0.3353], ["H", 0.0, 0.8333, 0.3353], ["H", 1.0, 0.3333, 0.3353], ["Ga", 0.0056, 0.5096, 0.0051], ["Ga", 0.1888, 0.8486, 0.9986], ["Ga", 0.0089, 0.9997, 0.001], ["Ga", 0.1631, 0.3259, 0.998], ["Ga", 0.3462, 0.6735, 0.9981], ["Ga", 0.3476, 0.1787, 0.0025], ["Ga", 0.5062, 0.5049, 0.0014], ["Ga", 0.6864, 0.842, 0.9965], ["Ga", 0.513, 0.9978, 0.0043], ["Ga", 0.6671, 0.3367, 0.9967], ["Ga", 0.834, 0.6876, 0.9989], ["Ga", 0.8368, 0.1682, 0.0052], ["N", 0.1763, 0.6739, 0.0117], ["N", 0.3509, 0.011, 0.0152], ["N", 0.1714, 0.1684, 0.0142], ["N", 0.3299, 0.4973, 0.0111], ["N", 0.5087, 0.8313, 0.0151], ["N", 0.5127, 0.3417, 0.0149], ["N", 0.6657, 0.6706, 0.0153], ["N", 0.8464, 0.0083, 0.0137], ["N", 0.6735, 0.1742, 0.0131], ["N", 0.8356, 0.5102, 0.0092], ["N", 0.0154, 0.8368, 0.0133], ["N", 0.0025, 0.3397, 0.0131], ["Ga", 0.1705, 0.6702, 0.0543], ["Ga", 0.3347, 0.0012, 0.0553], ["Ga", 0.1668, 0.1667, 0.0546], ["Ga", 0.333, 0.4998, 0.0533], ["Ga", 0.5013, 0.8318, 0.0549], ["Ga", 0.5017, 0.3345, 0.055], ["Ga", 0.666, 0.6675, 0.0549], ["Ga", 0.8338, 0.9984, 0.0549], ["Ga", 0.6664, 0.1682, 0.0551], ["Ga", 0.8312, 0.5014, 0.0538], ["Ga", 0.0022, 0.8336, 0.0541], ["Ga", 0.0018, 0.334, 0.0554], ["N", 0.0, 0.5, 0.0678], ["N", 0.1667, 0.8333, 0.0678], ["N", 0.0, 0.0, 0.0678], ["N", 0.1667, 0.3333, 0.0678], ["N", 0.3333, 0.6667, 0.0678], ["N", 0.3333, 0.1667, 0.0678], ["N", 0.5, 0.5, 0.0678], ["N", 0.6667, 0.8333, 0.0678], ["N", 0.5, 0.0, 0.0678], ["N", 0.6667, 0.3333, 0.0678], ["N", 0.8333, 0.6667, 0.0678], ["N", 0.8333, 0.1667, 0.0678], ["Ga", 0.0, 0.5, 0.1088], ["Ga", 0.1667, 0.8333, 0.1088], ["Ga", 0.0, 0.0, 0.1088], ["Ga", 0.1667, 0.3333, 0.1088], ["Ga", 0.3333, 0.6667, 0.1088], ["Ga", 0.3333, 0.1667, 0.1088], ["Ga", 0.5, 0.5, 0.1088], ["Ga", 0.6667, 0.8333, 0.1088], ["Ga", 0.5, 0.0, 0.1088], ["Ga", 0.6667, 0.3333, 0.1088], ["Ga", 0.8333, 0.6667, 0.1088], ["Ga", 0.8333, 0.1667, 0.1088], ["N", 0.1667, 0.6667, 0.1222], ["N", 0.3333, 1.0, 0.1222], ["N", 0.1667, 0.1667, 0.1222], ["N", 0.3333, 0.5, 0.1222], ["N", 0.5, 0.8333, 0.1222], ["N", 0.5, 0.3333, 0.1222], ["N", 0.6667, 0.6667, 0.1222], ["N", 0.8333, 1.0, 0.1222], ["N", 0.6667, 0.1667, 0.1222], ["N", 0.8333, 0.5, 0.1222], ["N", 0.0, 0.8333, 0.1222], ["N", 1.0, 0.3333, 0.1222], ["Ga", 0.1667, 0.6667, 0.1632], ["Ga", 0.3333, 1.0, 0.1632], ["Ga", 0.1667, 0.1667, 0.1632], ["Ga", 0.3333, 0.5, 0.1632], ["Ga", 0.5, 0.8333, 0.1632], ["Ga", 0.5, 0.3333, 0.1632], ["Ga", 0.6667, 0.6667, 0.1632], ["Ga", 0.8333, 1.0, 0.1632], ["Ga", 0.6667, 0.1667, 0.1632], ["Ga", 0.8333, 0.5, 0.1632], ["Ga", 0.0, 0.8333, 0.1632], ["Ga", 1.0, 0.3333, 0.1632], ["N", 0.0, 0.5, 0.1766], ["N", 0.1667, 0.8333, 0.1766], ["N", 0.0, 0.0, 0.1766], ["N", 0.1667, 0.3333, 0.1766], ["N", 0.3333, 0.6667, 0.1766], ["N", 0.3333, 0.1667, 0.1766], ["N", 0.5, 0.5, 0.1766], ["N", 0.6667, 0.8333, 0.1766], ["N", 0.5, 0.0, 0.1766], ["N", 0.6667, 0.3333, 0.1766], ["N", 0.8333, 0.6667, 0.1766], ["N", 0.8333, 0.1667, 0.1766], ["Ga", 0.0, 0.5, 0.2176], ["Ga", 0.1667, 0.8333, 0.2176], ["Ga", 0.0, 0.0, 0.2176], ["Ga", 0.1667, 0.3333, 0.2176], ["Ga", 0.3333, 0.6667, 0.2176], ["Ga", 0.3333, 0.1667, 0.2176], ["Ga", 0.5, 0.5, 0.2176], ["Ga", 0.6667, 0.8333, 0.2176], ["Ga", 0.5, 0.0, 0.2176], ["Ga", 0.6667, 0.3333, 0.2176], ["Ga", 0.8333, 0.6667, 0.2176], ["Ga", 0.8333, 0.1667, 0.2176], ["N", 0.1667, 0.6667, 0.231], ["N", 0.3333, 1.0, 0.231], ["N", 0.1667, 0.1667, 0.231], ["N", 0.3333, 0.5, 0.231], ["N", 0.5, 0.8333, 0.231], ["N", 0.5, 0.3333, 0.231], ["N", 0.6667, 0.6667, 0.231], ["N", 0.8333, 1.0, 0.231], ["N", 0.6667, 0.1667, 0.231], ["N", 0.8333, 0.5, 0.231], ["N", 0.0, 0.8333, 0.231], ["N", 1.0, 0.3333, 0.231], ["H", 0.3333, 1.0, 0.2523], ["H", 0.1667, 0.1667, 0.2523], ["H", 0.3333, 0.5, 0.2523], ["H", 0.5, 0.8333, 0.2523], ["H", 0.6667, 0.6667, 0.2523], ["H", 0.6667, 0.1667, 0.2523], ["H", 0.8333, 0.5, 0.2523], ["H", 0.0, 0.8333, 0.2523], ["H", 1.0, 0.3333, 0.2523], ["O", 0.6601, 0.2078, 0.9139], ["O", 0.0622, 0.0102, 0.959], ["N", 0.6477, 0.3361, 0.6602], ["Si", 0.5071, 0.8406, 0.8261], ["Si", 0.2304, 0.284, 0.65], ["N", 0.4883, 0.9607, 0.9257], ["Si", 0.5971, 0.5978, 0.6922], ["N", 0.5173, 0.5795, 0.724], ["N", 0.197, 0.4522, 0.7499], ["Si", 0.4243, 0.9785, 0.6974], ["O", 0.985, 0.9375, 0.7041], ["O", 0.147, 0.8367, 0.6253], ["O", 0.4861, 0.8886, 0.7151], ["N", 0.256, 0.9092, 0.703], ["N", 0.0766, 0.1909, 0.8243], ["N", 0.8164, 0.5659, 0.7576], ["N", 0.4303, 0.9246, 0.8109], ["B", 0.5945, 0.987, 0.656], ["B", 0.6121, 0.2874, 0.7955], ["Si", 0.1602, 0.3631, 0.9361], ["Si", 0.5214, 0.1552, 0.7465], ["Si", 0.0514, 0.0881, 0.7945], ["O", 0.7194, 0.6309, 0.8462], ["O", 0.3119, 0.3765, 0.9306], ["O", 0.4862, 0.5784, 0.7718], ["O", 0.6346, 0.8461, 0.807], ["B", 0.4552, 0.4257, 0.7217], ["O", 0.1338, 0.5792, 0.8233], ["Si", 0.1966, 0.4966, 0.8836], ["B", 0.2387, 0.0927, 0.8915], ["Si", 0.2428, 0.3535, 0.827], ["Si", 0.5214, 0.6655, 0.9019], ["O", 0.6518, 0.9593, 0.9695], ["Si", 0.7039, 0.9406, 0.8717], ["N", 0.7189, 0.1284, 0.6537], ["Si", 0.1868, 0.9559, 0.8439], ["Si", 0.4185, 0.2538, 0.8522], ["O", 0.7653, 0.6917, 0.6922], ["Si", 0.5009, 0.8597, 0.7479], ["Si", 0.9364, 0.7806, 0.6915], ["Si", 0.7342, 0.8594, 0.781], ["N", 0.5291, 0.1559, 0.7102], ["O", 0.8642, 0.0027, 0.8594], ["Si", 0.3123, 0.9142, 0.9303], ["Si", 0.279, 0.6492, 0.9336], ["Si", 0.8917, 0.5338, 0.728], ["O", 0.3867, 0.6926, 0.836], ["Si", 0.5296, 0.324, 0.6353], ["O", 0.3622, 0.2658, 0.6378], ["O", 0.6591, 0.2947, 0.9592], ["N", 0.3857, 0.7369, 0.9606], ["N", 0.2516, 0.9254, 0.9627], ["B", 0.6168, 0.0705, 0.9118], ["N", 0.3456, 0.6096, 0.9043], ["N", 0.5385, 0.0206, 0.7619], ["B", 0.8624, 0.6874, 0.7757], ["Si", 0.538, 0.8609, 0.9462], ["O", 0.5927, 0.4726, 0.6192], ["O", 0.3648, 0.121, 0.7587], ["O", 0.0262, 0.9693, 0.6252], ["Si", 0.717, 0.4815, 0.8398], ["Si", 0.719, 0.2636, 0.6384], ["O", 0.1658, 0.1651, 0.6738], ["N", 0.0959, 0.7844, 0.8364], ["O", 0.8607, 0.3536, 0.6191], ["O", 0.5999, 0.9575, 0.8503], ["N", 0.8116, 0.803, 0.9707], ["O", 0.7643, 0.4102, 0.7108], ["N", 0.107, 0.5918, 0.8786], ["B", 0.6222, 0.2836, 0.9316], ["B", 0.0551, 0.8727, 0.6364], ["O", 0.9858, 0.7373, 0.7901], ["O", 0.2002, 0.6445, 0.7265], ["N", 0.6856, 0.4307, 0.8049], ["O", 0.2713, 0.435, 0.6638], ["N", 0.6302, 0.7657, 0.8745], ["B", 0.3013, 0.1969, 0.7558], ["O", 0.0408, 0.7628, 0.8906], ["O", 0.5938, 0.7719, 0.9285], ["O", 0.3736, 0.7272, 0.766], ["B", 0.5169, 0.0303, 0.7908], ["N", 0.0607, 0.9621, 0.8182], ["O", 0.98, 0.4595, 0.7388], ["N", 0.2679, 0.4843, 0.8044], ["N", 0.995, 0.6785, 0.7074], ["O", 0.8877, 0.0061, 0.7834], ["Si", 0.2294, 0.0578, 0.9507], ["N", 0.5696, 0.2099, 0.6157], ["B", 0.7874, 0.0489, 0.6619], ["N", 0.5473, 0.3487, 0.9196], ["N", 0.6304, 0.3043, 0.7649], ["Si", 0.1789, 0.737, 0.7024], ["B", 0.3498, 0.795, 0.6542], ["Si", 0.3302, 0.5622, 0.7739], ["B", 0.2545, 0.5624, 0.829], ["Si", 0.0487, 0.6105, 0.846], ["N", 0.2094, 0.7452, 0.9204], ["O", 0.5308, 0.4972, 0.964], ["N", 0.1101, 0.0011, 0.8725], ["N", 0.2561, 0.0283, 0.9161], ["O", 0.9085, 0.0963, 0.675], ["N", 0.5912, 0.3612, 0.8638], ["N", 0.5245, 0.6518, 0.6671], ["O", 0.0591, 0.203, 0.7196], ["Si", 0.6149, 0.3234, 0.6952], ["B", 0.4487, 0.0495, 0.8254], ["O", 0.326, 0.2211, 0.882], ["N", 0.4508, 0.9433, 0.6612], ["N", 0.5725, 0.5471, 0.8901], ["O", 0.9811, 0.7988, 0.6592], ["N", 0.2254, 0.4523, 0.8526], ["Si", 0.9148, 0.8822, 0.9444], ["B", 0.1172, 0.6976, 0.8971], ["Si", 0.1769, 0.2934, 0.7431], ["N", 0.5556, 0.1548, 0.8078], ["N", 0.3415, 0.3149, 0.7368], ["N", 0.347, 0.2116, 0.9637], ["N", 0.3605, 0.0682, 0.8448], ["N", 0.1662, 0.17, 0.7682], ["B", 0.0332, 0.8155, 0.8134], ["B", 0.6179, 0.7681, 0.6485], ["Si", 0.4391, 0.3627, 0.9447], ["O", 0.6538, 0.7463, 0.6226], ["N", 0.6704, 0.9114, 0.6568], ["B", 0.5717, 0.4165, 0.892], ["O", 0.1031, 0.357, 0.9043], ["O", 0.7048, 0.0311, 0.8989], ["O", 0.8784, 0.5195, 0.8455], ["N", 0.9227, 0.8798, 0.9111], ["B", 0.1222, 0.5176, 0.7382], ["O", 0.1324, 0.2712, 0.6239], ["B", 0.0179, 0.8721, 0.8939], ["Si", 0.0296, 0.0946, 0.6939], ["Si", 0.3481, 0.6041, 0.6614], ["O", 0.1627, 0.5046, 0.9486], ["B", 0.7174, 0.4483, 0.7737], ["N", 0.2605, 0.6909, 0.6748], ["B", 0.6491, 0.649, 0.8679], ["Si", 0.0155, 0.0538, 0.847], ["N", 0.3649, 0.3089, 0.8263], ["N", 0.3699, 0.7098, 0.632], ["B", 0.5542, 0.6597, 0.7488], ["N", 0.6337, 0.817, 0.751], ["O", 0.0836, 0.2593, 0.9622], ["O", 0.7786, 0.7395, 0.7816], ["N", 0.5269, 0.4145, 0.6971]]}, "structure_after_r2scan": {"lattice_angstrom": [[9.567, 5.524, 0.0], [-9.567, 5.524, 0.0], [0.0, 0.0, 47.752]], "sites_fractional": [["Ga", 0.9993, 0.499, 0.5836], ["Ga", 0.1613, 0.8339, 0.5879], ["Ga", 0.9985, 0.9987, 0.5897], ["Ga", 0.1664, 0.3287, 0.5882], ["Ga", 0.3356, 0.6726, 0.5935], ["Ga", 0.3333, 0.17, 0.5827], ["Ga", 0.5139, 0.5128, 0.5916], ["Ga", 0.66, 0.8288, 0.5897], ["Ga", 0.503, 0.023, 0.5876], ["Ga", 0.6529, 0.3223, 0.5864], ["Ga", 0.8329, 0.6692, 0.581], ["Ga", 0.8328, 0.1802, 0.5894], ["N", 0.1667, 0.6678, 0.5754], ["N", 0.3278, 0.9988, 0.5739], ["N", 0.1628, 0.1615, 0.5734], ["N", 0.3368, 0.5029, 0.5781], ["N", 0.4979, 0.8435, 0.5771], ["N", 0.4953, 0.3362, 0.5717], ["N", 0.6695, 0.67, 0.5719], ["N", 0.8304, 0.0041, 0.5782], ["N", 0.6723, 0.1687, 0.5708], ["N", 0.8286, 0.4962, 0.5756], ["N", 0.9986, 0.8338, 0.5721], ["N", 0.0038, 0.3356, 0.5741], ["Ga", 0.1689, 0.6681, 0.5338], ["Ga", 0.3332, 0.9993, 0.5328], ["Ga", 0.1655, 0.1656, 0.5327], ["Ga", 0.3349, 0.501, 0.5355], ["Ga", 0.4995, 0.8349, 0.5351], ["Ga", 0.4996, 0.3347, 0.5322], ["Ga", 0.665, 0.6665, 0.5321], ["Ga", 0.8321, 0.0003, 0.5351], ["Ga", 0.6673, 0.1659, 0.5318], ["Ga", 0.8318, 0.4982, 0.5325], ["Ga", 0.0013, 0.835, 0.5321], ["Ga", 0.0001, 0.3319, 0.5329], ["N", 0.0, 0.5, 0.5198], ["N", 0.1667, 0.8333, 0.5198], ["N", 0.0, 0.0, 0.5198], ["N", 0.1667, 0.3333, 0.5198], ["N", 0.3333, 0.6667, 0.5198], ["N", 0.3333, 0.1667, 0.5198], ["N", 0.5, 0.5, 0.5198], ["N", 0.6667, 0.8333, 0.5198], ["N", 0.5, 0.0, 0.5198], ["N", 0.6667, 0.3333, 0.5198], ["N", 0.8333, 0.6667, 0.5198], ["N", 0.8333, 0.1667, 0.5198], ["Ga", 0.0, 0.5, 0.4788], ["Ga", 0.1667, 0.8333, 0.4788], ["Ga", 0.0, 0.0, 0.4788], ["Ga", 0.1667, 0.3333, 0.4788], ["Ga", 0.3333, 0.6667, 0.4788], ["Ga", 0.3333, 0.1667, 0.4788], ["Ga", 0.5, 0.5, 0.4788], ["Ga", 0.6667, 0.8333, 0.4788], ["Ga", 0.5, 0.0, 0.4788], ["Ga", 0.6667, 0.3333, 0.4788], ["Ga", 0.8333, 0.6667, 0.4788], ["Ga", 0.8333, 0.1667, 0.4788], ["N", 0.1667, 0.6667, 0.4654], ["N", 0.3333, 1.0, 0.4654], ["N", 0.1667, 0.1667, 0.4654], ["N", 0.3333, 0.5, 0.4654], ["N", 0.5, 0.8333, 0.4654], ["N", 0.5, 0.3333, 0.4654], ["N", 0.6667, 0.6667, 0.4654], ["N", 0.8333, 1.0, 0.4654], ["N", 0.6667, 0.1667, 0.4654], ["N", 0.8333, 0.5, 0.4654], ["N", 0.0, 0.8333, 0.4654], ["N", 1.0, 0.3333, 0.4654], ["Ga", 0.1667, 0.6667, 0.4244], ["Ga", 0.3333, 1.0, 0.4244], ["Ga", 0.1667, 0.1667, 0.4244], ["Ga", 0.3333, 0.5, 0.4244], ["Ga", 0.5, 0.8333, 0.4244], ["Ga", 0.5, 0.3333, 0.4244], ["Ga", 0.6667, 0.6667, 0.4244], ["Ga", 0.8333, 1.0, 0.4244], ["Ga", 0.6667, 0.1667, 0.4244], ["Ga", 0.8333, 0.5, 0.4244], ["Ga", 0.0, 0.8333, 0.4244], ["Ga", 1.0, 0.3333, 0.4244], ["N", 0.0, 0.5, 0.411], ["N", 0.1667, 0.8333, 0.411], ["N", 0.0, 0.0, 0.411], ["N", 0.1667, 0.3333, 0.411], ["N", 0.3333, 0.6667, 0.411], ["N", 0.3333, 0.1667, 0.411], ["N", 0.5, 0.5, 0.411], ["N", 0.6667, 0.8333, 0.411], ["N", 0.5, 0.0, 0.411], ["N", 0.6667, 0.3333, 0.411], ["N", 0.8333, 0.6667, 0.411], ["N", 0.8333, 0.1667, 0.411], ["Ga", 0.0, 0.5, 0.37], ["Ga", 0.1667, 0.8333, 0.37], ["Ga", 0.0, 0.0, 0.37], ["Ga", 0.1667, 0.3333, 0.37], ["Ga", 0.3333, 0.6667, 0.37], ["Ga", 0.3333, 0.1667, 0.37], ["Ga", 0.5, 0.5, 0.37], ["Ga", 0.6667, 0.8333, 0.37], ["Ga", 0.5, 0.0, 0.37], ["Ga", 0.6667, 0.3333, 0.37], ["Ga", 0.8333, 0.6667, 0.37], ["Ga", 0.8333, 0.1667, 0.37], ["N", 0.1667, 0.6667, 0.3566], ["N", 0.3333, 1.0, 0.3566], ["N", 0.1667, 0.1667, 0.3566], ["N", 0.3333, 0.5, 0.3566], ["N", 0.5, 0.8333, 0.3566], ["N", 0.5, 0.3333, 0.3566], ["N", 0.6667, 0.6667, 0.3566], ["N", 0.8333, 1.0, 0.3566], ["N", 0.6667, 0.1667, 0.3566], ["N", 0.8333, 0.5, 0.3566], ["N", 0.0, 0.8333, 0.3566], ["N", 1.0, 0.3333, 0.3566], ["H", 0.3333, 1.0, 0.3353], ["H", 0.1667, 0.1667, 0.3353], ["H", 0.3333, 0.5, 0.3353], ["H", 0.5, 0.8333, 0.3353], ["H", 0.6667, 0.6667, 0.3353], ["H", 0.6667, 0.1667, 0.3353], ["H", 0.8333, 0.5, 0.3353], ["H", 0.0, 0.8333, 0.3353], ["H", 1.0, 0.3333, 0.3353], ["Ga", 0.0023, 0.5063, 0.0037], ["Ga", 0.182, 0.8443, 0.9985], ["Ga", 0.002, 0.997, 0.0004], ["Ga", 0.1576, 0.3213, 0.9987], ["Ga", 0.338, 0.6684, 0.9983], ["Ga", 0.3417, 0.1713, 0.0017], ["Ga", 0.4997, 0.4991, 0.0014], ["Ga", 0.6756, 0.8349, 0.9968], ["Ga", 0.5143, 0.9929, 0.0007], ["Ga", 0.6606, 0.3307, 0.996], ["Ga", 0.8263, 0.6837, 0.9989], ["Ga", 0.8371, 0.1686, 0.004], ["N", 0.1702, 0.6709, 0.0123], ["N", 0.3502, 0.0058, 0.014], ["N", 0.1659, 0.1632, 0.0144], ["N", 0.3244, 0.4933, 0.0115], ["N", 0.5034, 0.8254, 0.015], ["N", 0.5064, 0.3354, 0.0146], ["N", 0.6586, 0.6637, 0.0158], ["N", 0.8389, 0.0044, 0.0132], ["N", 0.6714, 0.1705, 0.0125], ["N", 0.8309, 0.5057, 0.0087], ["N", 0.0083, 0.8341, 0.0132], ["N", 0.9998, 0.3385, 0.0138], ["Ga", 0.1691, 0.6693, 0.0541], ["Ga", 0.3358, 0.0009, 0.0543], ["Ga", 0.1664, 0.1661, 0.0545], ["Ga", 0.3323, 0.4995, 0.0532], ["Ga", 0.5007, 0.8318, 0.0546], ["Ga", 0.501, 0.3338, 0.0546], ["Ga", 0.6651, 0.6666, 0.055], ["Ga", 0.8332, 0.9985, 0.0545], ["Ga", 0.6656, 0.1672, 0.0542], ["Ga", 0.8306, 0.5009, 0.0532], ["Ga", 0.0015, 0.8333, 0.0539], ["Ga", 0.0011, 0.3339, 0.0553], ["N", 0.0, 0.5, 0.0678], ["N", 0.1667, 0.8333, 0.0678], ["N", 0.0, 0.0, 0.0678], ["N", 0.1667, 0.3333, 0.0678], ["N", 0.3333, 0.6667, 0.0678], ["N", 0.3333, 0.1667, 0.0678], ["N", 0.5, 0.5, 0.0678], ["N", 0.6667, 0.8333, 0.0678], ["N", 0.5, 0.0, 0.0678], ["N", 0.6667, 0.3333, 0.0678], ["N", 0.8333, 0.6667, 0.0678], ["N", 0.8333, 0.1667, 0.0678], ["Ga", 0.0, 0.5, 0.1088], ["Ga", 0.1667, 0.8333, 0.1088], ["Ga", 0.0, 0.0, 0.1088], ["Ga", 0.1667, 0.3333, 0.1088], ["Ga", 0.3333, 0.6667, 0.1088], ["Ga", 0.3333, 0.1667, 0.1088], ["Ga", 0.5, 0.5, 0.1088], ["Ga", 0.6667, 0.8333, 0.1088], ["Ga", 0.5, 0.0, 0.1088], ["Ga", 0.6667, 0.3333, 0.1088], ["Ga", 0.8333, 0.6667, 0.1088], ["Ga", 0.8333, 0.1667, 0.1088], ["N", 0.1667, 0.6667, 0.1222], ["N", 0.3333, 1.0, 0.1222], ["N", 0.1667, 0.1667, 0.1222], ["N", 0.3333, 0.5, 0.1222], ["N", 0.5, 0.8333, 0.1222], ["N", 0.5, 0.3333, 0.1222], ["N", 0.6667, 0.6667, 0.1222], ["N", 0.8333, 1.0, 0.1222], ["N", 0.6667, 0.1667, 0.1222], ["N", 0.8333, 0.5, 0.1222], ["N", 0.0, 0.8333, 0.1222], ["N", 1.0, 0.3333, 0.1222], ["Ga", 0.1667, 0.6667, 0.1632], ["Ga", 0.3333, 1.0, 0.1632], ["Ga", 0.1667, 0.1667, 0.1632], ["Ga", 0.3333, 0.5, 0.1632], ["Ga", 0.5, 0.8333, 0.1632], ["Ga", 0.5, 0.3333, 0.1632], ["Ga", 0.6667, 0.6667, 0.1632], ["Ga", 0.8333, 1.0, 0.1632], ["Ga", 0.6667, 0.1667, 0.1632], ["Ga", 0.8333, 0.5, 0.1632], ["Ga", 0.0, 0.8333, 0.1632], ["Ga", 1.0, 0.3333, 0.1632], ["N", 0.0, 0.5, 0.1766], ["N", 0.1667, 0.8333, 0.1766], ["N", 0.0, 0.0, 0.1766], ["N", 0.1667, 0.3333, 0.1766], ["N", 0.3333, 0.6667, 0.1766], ["N", 0.3333, 0.1667, 0.1766], ["N", 0.5, 0.5, 0.1766], ["N", 0.6667, 0.8333, 0.1766], ["N", 0.5, 0.0, 0.1766], ["N", 0.6667, 0.3333, 0.1766], ["N", 0.8333, 0.6667, 0.1766], ["N", 0.8333, 0.1667, 0.1766], ["Ga", 0.0, 0.5, 0.2176], ["Ga", 0.1667, 0.8333, 0.2176], ["Ga", 0.0, 0.0, 0.2176], ["Ga", 0.1667, 0.3333, 0.2176], ["Ga", 0.3333, 0.6667, 0.2176], ["Ga", 0.3333, 0.1667, 0.2176], ["Ga", 0.5, 0.5, 0.2176], ["Ga", 0.6667, 0.8333, 0.2176], ["Ga", 0.5, 0.0, 0.2176], ["Ga", 0.6667, 0.3333, 0.2176], ["Ga", 0.8333, 0.6667, 0.2176], ["Ga", 0.8333, 0.1667, 0.2176], ["N", 0.1667, 0.6667, 0.231], ["N", 0.3333, 1.0, 0.231], ["N", 0.1667, 0.1667, 0.231], ["N", 0.3333, 0.5, 0.231], ["N", 0.5, 0.8333, 0.231], ["N", 0.5, 0.3333, 0.231], ["N", 0.6667, 0.6667, 0.231], ["N", 0.8333, 1.0, 0.231], ["N", 0.6667, 0.1667, 0.231], ["N", 0.8333, 0.5, 0.231], ["N", 0.0, 0.8333, 0.231], ["N", 1.0, 0.3333, 0.231], ["H", 0.3333, 1.0, 0.2523], ["H", 0.1667, 0.1667, 0.2523], ["H", 0.3333, 0.5, 0.2523], ["H", 0.5, 0.8333, 0.2523], ["H", 0.6667, 0.6667, 0.2523], ["H", 0.6667, 0.1667, 0.2523], ["H", 0.8333, 0.5, 0.2523], ["H", 0.0, 0.8333, 0.2523], ["H", 1.0, 0.3333, 0.2523], ["O", 0.6329, 0.1912, 0.9137], ["O", 0.0412, 0.001, 0.9587], ["N", 0.6138, 0.3, 0.6614], ["Si", 0.465, 0.8134, 0.8263], ["Si", 0.1969, 0.2548, 0.6497], ["N", 0.4581, 0.9435, 0.9243], ["Si", 0.5555, 0.5664, 0.6908], ["N", 0.478, 0.5503, 0.7226], ["N", 0.153, 0.4195, 0.7498], ["Si", 0.3793, 0.9454, 0.6983], ["O", 0.9476, 0.9021, 0.7028], ["O", 0.1304, 0.8324, 0.625], ["O", 0.4446, 0.8575, 0.7155], ["N", 0.2108, 0.8741, 0.7036], ["N", 0.0372, 0.1654, 0.8234], ["N", 0.7738, 0.5385, 0.7581], ["N", 0.387, 0.8969, 0.8117], ["B", 0.5449, 0.9463, 0.6572], ["B", 0.5678, 0.2602, 0.7956], ["Si", 0.1345, 0.3508, 0.9377], ["Si", 0.4787, 0.1253, 0.7471], ["Si", 0.0095, 0.06, 0.7936], ["O", 0.6812, 0.6069, 0.8462], ["O", 0.2872, 0.3663, 0.9326], ["O", 0.4428, 0.5448, 0.7705], ["O", 0.5906, 0.8166, 0.8071], ["B", 0.4125, 0.395, 0.7201], ["O", 0.0947, 0.5516, 0.8241], ["Si", 0.1622, 0.4755, 0.884], ["B", 0.2047, 0.0739, 0.8909], ["Si", 0.2024, 0.3269, 0.827], ["Si", 0.4891, 0.6457, 0.9022], ["O", 0.6212, 0.9519, 0.9689], ["Si", 0.6682, 0.9184, 0.8709], ["N", 0.668, 0.0855, 0.6615], ["Si", 0.1486, 0.9309, 0.8437], ["Si", 0.3804, 0.2289, 0.8522], ["O", 0.7237, 0.6626, 0.6885], ["Si", 0.4608, 0.8302, 0.7485], ["Si", 0.8958, 0.7448, 0.6901], ["Si", 0.6914, 0.8274, 0.7813], ["N", 0.4833, 0.1233, 0.7107], ["O", 0.8274, 0.9775, 0.8586], ["Si", 0.2823, 0.8976, 0.9294], ["Si", 0.2493, 0.6344, 0.9342], ["Si", 0.8471, 0.5019, 0.729], ["O", 0.3468, 0.6662, 0.8374], ["Si", 0.5043, 0.2991, 0.6364], ["O", 0.3363, 0.2486, 0.6366], ["O", 0.6378, 0.2812, 0.959], ["N", 0.3595, 0.7271, 0.9607], ["N", 0.2282, 0.9144, 0.9623], ["B", 0.5875, 0.0539, 0.9106], ["N", 0.3126, 0.5908, 0.9051], ["N", 0.4954, 0.9901, 0.7625], ["B", 0.8209, 0.6584, 0.7765], ["Si", 0.51, 0.8475, 0.9451], ["O", 0.5819, 0.4495, 0.6207], ["O", 0.3216, 0.091, 0.7586], ["O", 0.9748, 0.9284, 0.6248], ["Si", 0.6786, 0.4574, 0.8396], ["Si", 0.6758, 0.2127, 0.6418], ["O", 0.1251, 0.1277, 0.6715], ["N", 0.0566, 0.7589, 0.8368], ["O", 0.816, 0.2754, 0.6215], ["O", 0.5601, 0.9315, 0.8503], ["N", 0.793, 0.7943, 0.9712], ["O", 0.7171, 0.378, 0.7125], ["N", 0.072, 0.5707, 0.8793], ["B", 0.5969, 0.2683, 0.9313], ["B", 0.0232, 0.8463, 0.6362], ["O", 0.946, 0.7085, 0.7903], ["O", 0.1547, 0.6142, 0.7279], ["N", 0.6436, 0.4035, 0.8051], ["O", 0.2258, 0.3993, 0.6645], ["N", 0.5971, 0.7447, 0.8751], ["B", 0.258, 0.1662, 0.7545], ["O", 0.0099, 0.7453, 0.8909], ["O", 0.5644, 0.7537, 0.929], ["O", 0.3329, 0.6971, 0.7663], ["B", 0.4723, 0.0016, 0.7913], ["N", 0.0222, 0.9359, 0.8176], ["O", 0.9349, 0.426, 0.7393], ["N", 0.2312, 0.4599, 0.8048], ["N", 0.9488, 0.642, 0.7071], ["O", 0.8444, 0.9757, 0.7836], ["Si", 0.2084, 0.0472, 0.95], ["N", 0.5409, 0.1822, 0.616], ["B", 0.738, 0.0027, 0.6616], ["N", 0.5209, 0.3329, 0.9198], ["N", 0.5856, 0.2765, 0.765], ["Si", 0.1333, 0.7024, 0.7031], ["B", 0.3011, 0.7592, 0.6547], ["Si", 0.2889, 0.5316, 0.7735], ["B", 0.2166, 0.5371, 0.8295], ["Si", 0.0105, 0.5857, 0.8464], ["N", 0.1757, 0.7265, 0.9211], ["O", 0.5134, 0.4866, 0.964], ["N", 0.0741, 0.9806, 0.8723], ["N", 0.2264, 0.0115, 0.9155], ["O", 0.8621, 0.0402, 0.6725], ["N", 0.5527, 0.338, 0.8637], ["N", 0.4769, 0.617, 0.6657], ["O", 0.0198, 0.1712, 0.7169], ["Si", 0.5721, 0.29, 0.6961], ["B", 0.4072, 0.0233, 0.8258], ["O", 0.2887, 0.2039, 0.8822], ["N", 0.4034, 0.9052, 0.662], ["N", 0.5343, 0.524, 0.8903], ["O", 0.9517, 0.7622, 0.6582], ["N", 0.1867, 0.4244, 0.8534], ["Si", 0.8924, 0.8714, 0.9443], ["B", 0.0839, 0.6783, 0.8974], ["Si", 0.134, 0.2616, 0.7416], ["N", 0.5104, 0.1278, 0.8079], ["N", 0.2985, 0.2839, 0.7353], ["N", 0.3268, 0.2, 0.9636], ["N", 0.3225, 0.0422, 0.8462], ["N", 0.122, 0.1392, 0.7669], ["B", 0.9951, 0.7884, 0.8133], ["B", 0.5591, 0.7253, 0.6452], ["Si", 0.4178, 0.3521, 0.9448], ["O", 0.5824, 0.6933, 0.6184], ["N", 0.6225, 0.8739, 0.6502], ["B", 0.536, 0.3948, 0.8917], ["O", 0.072, 0.3405, 0.9065], ["O", 0.6743, 0.0126, 0.898], ["O", 0.8403, 0.4964, 0.846], ["N", 0.8927, 0.8614, 0.9113], ["B", 0.077, 0.4852, 0.7387], ["O", 0.1058, 0.2443, 0.6223], ["B", 0.9852, 0.8533, 0.8932], ["Si", 0.9891, 0.0574, 0.6923], ["Si", 0.2988, 0.5686, 0.6616], ["O", 0.1364, 0.4917, 0.9509], ["B", 0.674, 0.4197, 0.7739], ["N", 0.2112, 0.6526, 0.6751], ["B", 0.6115, 0.6257, 0.8678], ["Si", 0.9781, 0.0288, 0.846], ["N", 0.3222, 0.2788, 0.8262], ["N", 0.3198, 0.6756, 0.6321], ["B", 0.5117, 0.6282, 0.7478], ["N", 0.5927, 0.7852, 0.7511], ["O", 0.0608, 0.2477, 0.9643], ["O", 0.736, 0.7083, 0.7837], ["N", 0.4842, 0.3824, 0.6953]]}, "definitions": "The barrier for holes is the channel's valence edge less the insulator's, and that for electrons is the insulator's conduction edge less the channel's. By our own rule, the glass's valence edge passes over one filled level for every 20 anions, which in oxides usually puts it 0.2 to 0.7 eV under the highest, and with nitrogen can put it further. Its conduction edge passes over up to as many empty levels that are spread over fewer than ten atoms.", "notes_on_the_results": {"why_null": "Most of this design's stacks have no gap, so charge can cross their interfaces and pin the line-up. The mean barriers are left null, as are those of each stack with no gap."}, "run_times": ["r²SCAN and HSE06 on the channel's crystal (4 atoms): 11 s on 16 vCPUs (Intel Xeon).", "melt, quench and vibrations of the glass with PET-MAD, 6 runs (134 atoms): 2,565 to 3,136 s each on 4 vCPUs (AMD EPYC).", "r²SCAN relaxation of the glass in the DFT code, 6 runs (134 atoms): 119 to 272 s each on 16 vCPUs (AMD EPYC).", "levels of the glass in the DFT code, once with HSE06 and twice with dielectric-dependent PBE0, 6 runs (134 atoms): 158 to 208 s each on 16 vCPUs (AMD EPYC).", "melt and quench of the insulator on the channel with PET-MAD, 10 runs (314 atoms): 810 to 2,029 s each on 16 vCPUs (AMD EPYC, Intel Xeon).", "r²SCAN relaxation of the stack in the DFT code, 10 runs (404 atoms): 629 to 1,217 s each on 16 vCPUs (Intel Xeon)."]}